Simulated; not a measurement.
{"formula": "Cs3PbIn3Br8", "space_group": "R-3m", "property": "Bader charges", "method": {"name": "r²SCAN+rVV10, with Bader's analysis of the density", "program": "our DFT code", "known_error": "In our tests on over 100 crystals, our DFT code's and VASP's mean charges of an element differed by 0.01 e in the median, and by about 0.3 e at most, in perchlorates, where our DFT code's match a calculation with all the electrons."}, "notes": ["A Bader charge is not an oxidation state: in a salt it's usually smaller, and in an alloy it also counts how the atoms share the space.", "Our own script averages the atoms' charges, and gives any maximum of the density on a bond between two like atoms of a non-metal or metalloid to those atoms.", "The values leave out spin–orbit coupling.", "The remaining notes are on the crystal's structure and ground state.", "Without spin–orbit coupling, the gap in r²SCAN+rVV10 of a halide of Tl or Pb is typically about 10% too narrow.", "With spin–orbit coupling a gap in r²SCAN+rVV10 is usually too narrow, so it needn't be nearer the real one than the gap without."], "values": {"mean_charges_e": {"Cs": 0.83, "Pb": 1.2, "In": 0.73, "Br": -0.74}, "mean_basin_volumes_Å3": {"Cs": 39.5, "Pb": 25.6, "In": 33.0, "Br": 42.6}}, "structure": {"cell": {"a": 9.425, "c": 25.006}, "sites": [["Cs", "9d", 0.5, 0, 0.5], ["Pb", "3a", 0, 0, 0], ["In", "9e", 0.5, 0, 0], ["Br", "6c", 0, 0, 0.2584], ["Br", "18h", 0.1534, 0.8466, 0.0696]], "relaxed_in": "r²SCAN+rVV10", "starting_structure": "a calculated one from the Alexandria database"}, "ground_state": {"method": "r²SCAN+rVV10", "program": "our DFT code", "energy_above_hull_meV_per_atom": 89, "magnetic_order": "none"}, "notes_on_the_results": {"notes": ["The basins leave out 9% of the cell, where the density is under 0.001 electrons per bohr³."]}, "run_times": {"this_property": ["Our DFT code, r²SCAN+rVV10 single point with Bader charges (15 atoms, 4×4×4 k-mesh): 58 s on 4 vCPUs (Intel Xeon)."]}}